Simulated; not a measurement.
{"formula": "Ga3Bi", "space_group": "Pm-3m", "property": "plasma frequency and Fermi velocity", "method": {"name": "r²SCAN", "program": "The DFT code and BoltzTraP2 26.3.1", "known_error": "In our tests on 28 metals, its plasma frequencies missed the measured ones by 13% in the median and were mostly too high, most of all in the magnets Fe and FeSn, at 1.7 and 2.6 times the measured."}, "notes": ["BoltzTraP2 interpolated the bands from 1360 irreducible k-points. The sums over the Fermi surface are at 300 K, without spin–orbit coupling. The plasma frequency is Drude's, unscreened. All electrons are taken to have one mean free path λ, which isn't calculated. Correlations that make electrons heavier are left out."], "caution": "The crystal's structure or ground state is in some doubt; see the notes after the results.", "values": {"plasma_frequency_eV": 9.14, "rms_fermi_velocity_1e5_m_per_s": 12.9, "resistivity_times_mean_free_path_1e-16_ohm_m2": 7.98}, "structure": {"cell": {"a": 4.484}, "sites": [["Ga", "3c", 0, 0.5, 0.5], ["Bi", "1a", 0, 0, 0]], "relaxed_in": "r²SCAN", "starting_structure": "a calculated one from the Alexandria database"}, "ground_state": {"method": "r²SCAN", "program": "dft", "energy_above_hull_meV_per_atom": 257, "magnetic_order": "none"}, "notes_on_the_results": {"notes": ["On their own k-mesh, these sums have 0.43 states per eV and atom at the Fermi level.", "The remaining notes are on the crystal's structure and ground state.", "Another structure of this formula, one built by analogy with a form of Tl₃Bi, in space group P6_3/mmc, lies 35 meV per atom below the crystal."]}, "run_times": {"this_property": ["r²SCAN single point with band energies, 8 runs (4 atoms, 500 k-points): from 6 s (bands at 44 k-points) to 12 s (bands at 320 k-points) on 4 vCPUs (AMD EPYC), summing to 75 s.", "r²SCAN single point with band energies (4 atoms, 500 k-points, bands at 1,360 k-points): 7 s on 16 vCPUs (AMD EPYC).", "BoltzTraP2, band interpolation and Boltzmann transport, 5 runs (4 atoms): from 9 s (4 bands, 110 irreducible k-points) to 31 s (5 bands, 1,360 irreducible k-points) on 4 vCPUs (Intel Xeon), summing to 74 s.", "Together these used 12 vCPU-minutes."]}}